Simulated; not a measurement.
{"formula": "CaLa2Mg5", "space_group": "I4/mmm", "property": "magnetic ground state among collinear orders", "method": {"name": "r²SCAN", "program": "our DFT code", "known_error": "On metals with no moment on V to Ni or in an f shell in our tests, it told rightly whether a magnet has a net moment or is an antiferromagnet in 4 of 7, gave moments to 7 of 18 that have no magnetic order, and made weak magnets' moments several times too large. Its competing phases and elements may have used any of our builds. Put on one zero, their energies agreed within 0.13 meV per atom in nine of ten, but about one magnetic run in fifty ended in another state."}, "notes": ["The moments are spins alone, and a site's is that within a sphere whose radius is about 0.4 of its atom's shortest bond.", "The polarisation is averaged over about 0.1 eV."], "caution": "Some of these results are doubtful; see the notes after them.", "values": {"magnetic_order": "ferromagnetic", "kind_of_order_is_decided_in_this_method": false, "net_moment_μB_per_formula_unit": 0.37, "magnetisation_T": 0.019, "site_moments_μB": {"La": 0.1}, "spin_polarisation_at_fermi_level_percent": 7, "list_of_orders": [{"order": "parallel spins", "energy_meV_per_magnetic_atom": 0}, {"order": "no moments", "energy_meV_per_magnetic_atom": 2.5}]}, "structure": {"cell": {"a": 5.189, "c": 17.169}, "sites": [["Ca", "2a", 0, 0, 0], ["La", "4e", 0, 0, 0.2609], ["Mg", "2b", 0, 0, 0.5], ["Mg", "8g", 0, 0.5, 0.1133]], "relaxed_in": "r²SCAN", "starting_structure": "a calculated one from the Alexandria database"}, "ground_state": {"method": "r²SCAN", "program": "our DFT code", "energy_above_hull_meV_per_atom": 63}, "repeats": [{"of": "relaxation and ground state", "report": ["VASP relaxed CaLa₂Mg₅ again in r²SCAN, from our DFT code's structure but with its own starting spins, with VASP's own PAW files and energies of the elements. Our DFT code's values are in brackets.", "It has space group I4/mmm, with a = 5.169 Å (5.189 Å), c = 17.222 Å (17.169 Å), and no atom shifted by more than 0.003 Å within the cell.", "Formation energy: −0.077 eV per atom (−0.076).", "Volume: 28.76 Å³ per atom (28.90).", "Gap: 0.00 eV (0.00).", "Net moment: 0.32 μB per formula unit (0.37).", "Largest site moment: 0.09 μB (0.10).", "Magnetism: undecided, since no order with opposed spins was tried. The results here are for parallel spins, which make it ferromagnetic, with a net moment of 0.32 μB per formula unit (μ₀M = 0.016 T). The moments within atomic spheres, whose radii are about 0.4 of each atom's shortest bond and so grow with it, are La 0.09 μB. DFT often gives a metal weak moments that the real one lacks, so these may not be real.", "This is the lowest state found from two collinear starts. On the structure to which parallel spins first relaxed, rougher runs with fewer k-points give the states these energies in meV per La: parallel, 0; no moments, +5.0. With each relaxed and with the full k-points, the best other state lies 0.7 meV per La higher."], "run_times": {"this_calculation": ["VASP, r²SCAN single point, 4 runs (8 atoms): from 1.7 min (100 k-points, light settings) to 4.6 min (100 k-points, spin-polarised, light settings) on 4 vCPUs, summing to 11 min.", "VASP, r²SCAN single point (8 atoms, 243 k-points, spin-polarised): 2.6 min on 16 vCPUs (AMD EPYC).", "The learned potential PET-OMat, finite-difference Hessian to precondition DFT's relaxation, 3 runs (8 atoms): 11 to 13 s each on 4 vCPUs (AMD EPYC), summing to 37 s.", "VASP, r²SCAN relaxation, 3 runs (8 atoms, 4 steps): from 4.7 min (243 k-points) to 10 min (243 k-points, spin-polarised) on 16 vCPUs (AMD EPYC), summing to 21 min.", "VASP, r²SCAN single point with band energies (8 atoms, 243 k-points, bands at 60 k-points, spin-polarised): 5.6 min on 16 vCPUs (AMD EPYC).", "Together these used 8.5 vCPU-hours."]}}], "notes_on_the_results": {"notes": ["By their coarse meshes of k-points, the list's energies can be several meV off.", "The magnetic order is undecided, since the lowest states are too close to rank with confidence. One of them has no moments, and the values are for another. DFT often gives a metal weak moments that the real one lacks, so this one's may not be real.", "No state is clearly lower than this one, of those found from six collinear starts. The list's distances and energies, per La, are from rougher runs with fewer k-points, on the structure relaxed from parallel spins. With the full k-points, and relaxed only where that promised a gain, the best other state lies 0.9 meV per La higher. One rougher run, whose opposed spins are slight within the atomic spheres, ended 0.2 meV per La above parallel spins, and isn't counted among the other states."]}}